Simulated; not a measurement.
{"film": "amorphous Ga–Zn oxide (Ga:Zn = 1:2)", "defect": "one added H", "method": "Plane-wave PAW DFT in VASP 6.6.1, with the potentials In_d, Ga_d_GW, Zn, O and H, at 450 eV, in a periodic amorphous cell of about 72 metal atoms, made self-consistent at the one k-point (¼, ¼, ¼). Each run begins with a rough one in PBEsol, which in a charged cell gives a BRMIX warning, as it starts from neutral atoms. Every run is a single point at a structure that r²SCAN relaxed in our DFT code, in a cell that a learned potential had quenched. A defect's structure is a minimum from a search about one site. It needn't be the lowest there, nor its charge the stable one. The cell has one defect for about 100 O, and a uniform background cancels any charge. Its O are matched to the perfect film's by the least movement, which also names any vacant site, and a distance from the defect is from the nearest of that site and its H. r²SCAN and LAK are meta-GGAs, and HSE06 is a screened hybrid. A shift is a core electron's binding energy, as XPS sees it, less its element's mean in the perfect cell. An initial-state shift has no hole, and is that of the depth of r²SCAN's 1s level, for the metals too. A shift with the hole comes from the cost in total energy of taking an electron from one atom's O 1s, In 3d, Ga 2p or Zn 2p shell and out of the cell, while the valence electrons relax, without spin, and the atoms and the other core electrons are held. That cost less the 1s level's depth is set against its mean over eight O, or two atoms of that metal, drawn at random from the perfect cell, and the difference is added to the initial-state shift. A defect's cell is aligned with the perfect one on the levels of the half of the atoms that lie furthest from the defect. The atoms described are any hydroxyl's O, the nearest metal to any H on metal and, where electrons are trapped, the nearby metal or pair of metals whose spheres gain most s electrons in r²SCAN. Beside an H, those must also match the metals that hold the electrons in our DFT code. If that leaves no O or no metal, the most changed one is added, which is that within 4 Å whose 1s level the defect moves most, up or down. In, Ga and Zn count as bonded to O within 2.65, 2.35 and 2.5 Å, and to H within 2.45, 2.2 and 2.25, and H to O within 1.3.", "film's_making": "The film is modelled by 7 cubic, periodic and stoichiometric cells of 156 atoms, with no surface and no hydrogen of their own. A learned potential cooled each from a melt, at 30 K/ps from 1,900 to 700 K, at no pressure. Most compositions were cooled more slowly, but those like this one then tend to crystallise. 1 more of this film's cells was dropped for beginning to crystallise. r²SCAN relaxed the cells to zero pressure, though a cube keeps a shear stress of about 1 GPa, and aged them: it put a vacancy (neutral, and +2) or a proton at each O, or a hydride beside each metal atom, relaxed, undid that and relaxed again, and kept any form that was over 0.04 eV lower with no O–O or metal–metal bond. A wider search can still find lower ones. A sputtered or ALD film isn't made so, and its structure may differ.", "known_errors": "An initial-state shift can have the wrong sign beside a defect: in our first 450 or so defects, r²SCAN's hole added 0.4 to 1.0 eV at a hydroxyl, and took 0.3 to 1.0 eV from a metal with trapped electrons, 0.2 ± 0.1 from a hydride's metal and 0.1 ± 0.2 from an O beside a vacancy. Beside a charged defect that was alone, with no free carriers, the shifts would be roughly 0.2 eV higher for each positive charge and lower for each negative one, which can be 100% of them, and that isn't added. The few drawn atoms leave the zero of the shifts with a hole unsure by about 0.04 eV, or 8% of a shift of 0.5 eV. In five defects' cells, a cutoff of 600 eV or four k-points moved r²SCAN's shifts by at most 0.01 eV, or 2% of their mean size. Between gases, such shifts were within about 5% of those of PySCF with all electrons, though each metal had only two or three gases. No larger cell was tried, and no second code has repeated a film.", "lab_check": "Against hydroxyls' measured O 1s shifts in eight crystalline hydroxides and oxyhydroxides, r²SCAN's were 14% (0.16 eV) off on average, mostly too small, which passes our bar of 25%. LAK's and HSE06's were 12% off. In amorphous InGaZnO₄, ZnGa₂O₄ and ZnAl₂O₄, seven separations of O 1s from a metal's line, less the same in that metal's own oxide, were 92% (0.23 eV) off in r²SCAN, which misses that bar, though the sources themselves scatter by 0.1 to 0.3 eV. The shifts of metal–metal bonds in GaSe and InSe had the right sign and were 33% too small, but are too few for a test. No shift at a vacancy or a hydride was checked.", "series": "XPS shifts: added H atoms in amorphous Ga–Zn oxide (Ga:Zn = 1:2)", "cell": {"name": "cell 4, site 152", "atoms_with_no_defect": "Ga24 Zn48 O84", "side_Å": 12.56, "film's_density_g/cm³": 5.14}, "charge": "+1", "hydrogen_is": "a hydroxyl", "atoms_within_4_Å_of_the_defect_or_described_below,_by_their_numbers_in_this_cell,_xyz_in_Å": "H 156: 0.00 0.00 0.00; O 126: 0.72 0.67 -0.07; O 116: -1.22 -1.19 0.12; Zn 33: 1.17 0.44 -1.92; Zn 31: 0.79 1.50 1.70; Ga 14: -1.31 -0.89 1.93; O 84: 0.21 -0.14 2.72; Zn 52: -0.33 -2.70 -0.45; Zn 54: -2.95 -0.28 -0.34; O 137: -2.67 0.37 1.62; O 81: 1.16 -1.36 -2.86; O 152: -0.09 1.61 -3.00; O 132: 1.50 -3.07 -0.63; O 96: -0.78 2.73 2.11; O 127: -2.98 0.15 -2.15; Zn 32: 1.95 -1.13 3.02; O 83: 0.12 3.69 -0.78; Ga 22: -1.02 2.98 -2.10; O 110: -2.36 2.95 -0.69; Ga 17: -1.14 3.67 0.55", "atoms": [{"line": "O 1s of atom 126", "is": "a hydroxyl's O", "neighbours_(and_how_many_O_each_metal_has)": "Zn at 1.91 Å (4 O), Zn at 1.96 Å (4 O); H at 0.984 Å", "from_the_defect_Å": 0.98, "in_the_perfect_film": "Zn at 1.88 Å (4 O), Zn at 1.91 Å (3 O), Zn at 1.93 Å (4 O)", "moved_from_there_Å": 0.4, "initial-state_shift_in_r²SCAN_eV": -0.12, "of_which_the_change_from_the_perfect_film_eV": 0.38, "shift_with_the_hole_eV": {"r²SCAN": 0.57, "LAK": 0.71, "HSE06": 0.57}}, {"line": "Ga 2p of atom 14", "is": "the most changed metal within 4 Å", "neighbours": "O at 1.84, 1.87, 1.88 and 1.88 Å; nearest metal Zn at 2.87 Å", "from_the_defect_Å": 2.49, "in_the_perfect_film": "O at 1.86, 1.87, 1.87 and 1.92 Å; nearest metal Zn at 2.83 Å", "moved_from_there_Å": 0.16, "initial-state_shift_in_r²SCAN_eV": 0.35, "of_which_the_change_from_the_perfect_film_eV": -0.14, "shift_with_the_hole_eV": {"r²SCAN": 0.37, "LAK": 0.36, "HSE06": 0.38}}], "other_atoms_within_4_Å": {"columns": "the atom (and its neighbours), its distance from the defect in Å, its initial-state shift in r²SCAN, and the change in that from the perfect film, in eV", "rows": ["O 116 (GaZn2, was GaZn3) 1.71 -0.03 -0.15", "Zn 33 (4 O) 2.29 -0.37 -0.03", "Zn 31 (4 O) 2.40 -0.09 -0.05", "O 84 (GaZn3) 2.73 0.36 0.08", "Zn 52 (4 O, was 3 O) 2.75 0.33 -0.01", "Zn 54 (4 O) 2.98 -0.26 -0.07", "O 137 (GaZn3) 3.15 0.01 -0.03", "O 81 (Ga2Zn) 3.37 0.06 0.03", "O 152 (GaZn3) 3.41 0.29 -0.06", "O 132 (Ga3Zn) 3.48 -0.17 0.07", "O 96 (GaZn3) 3.54 0.36 0.06", "O 127 (Zn3) 3.68 -0.68 -0.09", "Zn 32 (4 O) 3.77 0.05 0.02", "O 83 (Ga2Zn) 3.78 -0.14 -0.13", "Ga 22 (4 O) 3.79 0.21 -0.07", "O 110 (Ga2Zn) 3.84 0.20 -0.06", "Ga 17 (4 O) 3.88 0.19 -0.02"]}, "initial-state_shifts_in_r²SCAN_of_the_cell's_83_O_other_than_a_hydroxyl's": {"mean_change_from_the_perfect_film_of_the_10_within_4_Å_eV": -0.03, "greatest_eV": {"here": 0.8, "at_the_same_sites_in_the_perfect_film": 0.81}, "number_over_+0.8_eV": {"here": 0, "at_the_same_sites_in_the_perfect_film": 1}}, "rough_addition_to_the_shifts_beside_the_defect_if_it_were_alone,_with_no_background_or_free_carriers,_as_a_point_charge_in_the_film's_calculated_static_permittivity_eV": 0.25, "mean_seconds_for_one_hole_on_16_vCPUs,_with_the_last_two_starting_from_r²SCAN's_orbitals": {"the start in PBEsol": 256, "r²SCAN": 268, "LAK": 340, "HSE06": 2309}, "run_times": ["r²SCAN ground state, with core levels and field gradients, in VASP, 2 runs (156 to 157 atoms): 465 to 521 s each on 16 vCPUs (Intel Xeon).", "single points with a core hole in r²SCAN, then LAK, then HSE06, in VASP, 2 runs (157 atoms): 3,125 to 3,225 s each on 16 vCPUs (AMD EPYC).", "LAK ground state, with core levels and field gradients, in VASP (157 atoms): 429 s on 16 vCPUs (AMD EPYC).", "HSE06 ground state, with core levels and field gradients, in VASP (157 atoms): 3,154 s on 16 vCPUs (AMD EPYC)."]}